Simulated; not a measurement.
{"formula": "CsTlTiCl6", "space_group": "P312", "property": "relaxed structure and formation energy", "method": {"name": "r²SCAN+rVV10", "program": "our DFT code"}, "notes": ["A learned potential took the relaxation's first steps, and DFT finished it. No distortion of lower symmetry was looked for, except any that an order of spins or orbitals brings, so the crystal may be unstable against one.", "The values with spin–orbit coupling rest on a further run, with no atom moved. All the others leave it out. In our tests on six compounds, our DFT code and VASP differed by 0.01 eV per atom on average in the coupling's effect on the formation energy.", "The hull is built from a list of measured and predicted phases of these elements, in the same method. Most of those were relaxed by a learned potential and then loosely by DFT, which in a few left the potential's cell as it was.", "In our tests the cohesive energies of 22 transition metals missed by 0.4 eV per atom on average, and a compound carries its elements' errors in proportion.", "Without spin–orbit coupling, which lowers free atoms of Tl, Pb, Bi and Po, the cohesive energy is too high.", "Our list of phases has no other structure of this formula, so none was compared.", "The gap of a halide in r²SCAN+rVV10 is typically 25 to 35% too narrow, by our tests."], "values": {"formation_energy_eV_per_atom": -1.843, "energy_above_hull_meV_per_atom": 112, "cohesive_energy_eV_per_atom": 3.61, "band_gap_eV": 2.14, "gap_is_direct": false, "least_direct_gap_eV": 2.2, "density_g_per_cm3": 3.18, "volume_Å3_per_atom": 34.64, "magnetic_order": "none", "formation_energy_with_spin_orbit_eV_per_atom": -1.823, "band_gap_with_spin_orbit_eV": 2.11, "least_direct_gap_with_spin_orbit_eV": 2.15, "dimensions_of_bonding": 3, "is_polar": false, "nearest_neighbours_Å": {"Ti–Cl": 2.35, "Tl–Cl": 3.11, "Cs–Cl": 3.4}, "neighbours": {"Cs": "6 Cl at 3.40 Å [CsCl₆ octahedron, angles 76 to 100°]", "Tl": "6 Cl at 3.11 Å", "Ti": "6 Cl at 2.35 Å [TiCl₆ octahedron]", "Cl": "1 Ti at 2.35 Å, 1 Tl at 3.11 Å and 1 Cs at 3.40 Å"}, "lowest_mixture_of_other_formulas": [{"formula": "Cs2TiCl6", "space_group": "Fm-3m", "share_of_atoms": 0.5, "formation_energy_eV_per_atom": -2.236, "structure_is_from": "the Materials Project"}, {"formula": "Tl2TiCl6", "space_group": "Fm-3m", "share_of_atoms": 0.5, "formation_energy_eV_per_atom": -1.675, "structure_is_from": "our own calculations"}], "energy_above_that_mixture_meV_per_atom": 112}, "structure": {"cell": {"a": 7.476, "c": 6.44}, "sites": [["Cs", "1a", 0, 0, 0], ["Tl", "1d", "1/3", "2/3", 0.5], ["Ti", "1f", "2/3", "1/3", 0.5], ["Cl", "6l", 0.4135, 0.0745, 0.7121]], "relaxed_in": "r²SCAN+rVV10", "before_relaxation": {"source": "a calculated one from the Alexandria database", "space_group": "P312", "cell": {"a": 7.529, "c": 6.979}, "sites": [["Cs", "1a", 0, 0, 0], ["Tl", "1d", "1/3", "2/3", 0.5], ["Ti", "1f", "2/3", "1/3", 0.5], ["Cl", "6l", 0.411, 0.0769, 0.6971]]}}, "notes_on_the_results": {"notes": ["Through its 6 Cl, Tl shares edges with 3 Ti. Through its 6 Cl, Ti shares edges with 3 Tl. That count leaves out Cs.", "The formation energy is relative to bcc Cs, hcp Tl, ω-Ti (lower in r²SCAN+rVV10 than its usual form) and Cl₂ molecules.", "No moments survive from a start with parallel spins.", "The band gap is indirect, from a point near k = (0.33, 0.33, 0.24) to a point near k = (0, 0, 0.38). The least direct gap lies at a point near k = (0.33, 0.33, 0.33). Here k is in the reciprocal axes of the conventional cell."], "on_the_method": {"known_error": "On compounds with a large volume per atom in our tests, it missed measured formation enthalpies by 0.06 eV per atom and volumes by 1.7% on average. Its competing phases and elements may have used any of our builds. Put on one zero, their energies agreed within 0.13 meV per atom in nine of ten, but about one magnetic run in fifty ended in another state."}}, "run_times": {"relaxation_and_ground_state": ["The learned potential PET-MAD, first guess at the structure, which DFT may not use (9 atoms): 7 s on 4 vCPUs (Intel Xeon).", "Our DFT code, r²SCAN+rVV10 single point, 2 runs (9 atoms): 10 s (3×3×3 k-mesh) and 17 s (36 k-points, spin-polarised) on 4 vCPUs (Intel Xeon).", "Our DFT code, r²SCAN+rVV10 relaxation (9 atoms, 36 k-points, 7 steps): 24 s on 4 vCPUs (Intel Xeon).", "Our DFT code, r²SCAN+rVV10 relaxation (9 atoms, 150 k-points, 2 steps): 8 s on 16 vCPUs (Intel Xeon).", "Our DFT code, r²SCAN+rVV10 single point with band energies, 2 runs (9 atoms, 36 k-points): 15 s (bands at 25 k-points) and 27 s (bands at 50 k-points) on 4 vCPUs (Intel Xeon).", "Our DFT code, r²SCAN+rVV10+SOC single point with band energies (9 atoms, 3×3×3 k-mesh, bands at 12 k-points): 12 s on 16 vCPUs (Intel Xeon).", "Together these used 12 vCPU-minutes."]}}